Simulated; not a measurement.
{"property": "hyperfine couplings of a paramagnetic defect, as ESR and ENDOR would see them", "host": "diamond", "formula": "C", "defect": "a vacancy of C", "symbol": "v_C", "charge": -1, "spin_S": "3/2", "method": "Every coupling is calculated by DFT, and not measured, in the plane-wave PAW program VASP 6.6.1 (a patched build), with the tensors as in Szász, Hornos, Marsman and Gali (Phys. Rev. B 88, 075202). Each is under its method's name: the screened hybrid HSE06; DD-PBE0, an unscreened hybrid with a share of 1/ε∞ = 0.173 of exact exchange (with ε∞ from r²SCAN in our DFT code); the meta-GGA r²SCAN; or the GGA PBEsol. With less exact exchange a trapped carrier tends to spread further. The cell has 216 sites, on r²SCAN's lattice from our DFT code, with the Γ point alone, a cutoff of 400 eV and the PAW files C. The starting structure and the spin came from an earlier search over sites, shapes and spins, in r²SCAN and HSE06 in our DFT code. HSE06 relaxed it at that spin, aiming at forces under 0.05 eV/Å. Each method was then made self-consistent at that one structure and spin, from HSE06's orbitals. The contact term includes VASP's perturbative term for the core's polarisation at C, which VASP finds with a GGA's potential in every method. The calculation is scalar-relativistic, with no spin–orbit coupling, and so has no g shift and no orbital term. It has no vibrations either. Nuclear spins, moments and abundances are from EasySpin's table, after Stone (IAEA INDC(NDS)-0658 and 0650).", "lab_check": "For nuclei other than transition-metal guests' own, the method passed its check against 73 measured couplings of 45 centres: HSE06's median error in a coupling's size was 7%, with 65 within 30%. DD-PBE0's was 7%, r²SCAN's 10% and PBEsol's 19%. HSE06's median error in 16 measured quadrupole couplings' sizes was 8%, and 58 of 71 centres had the point group of their source's model. Signs weren't checked, and many of the measured values were read from abstracts or from others' tables. Another 8 measured centres have no finished calculation.", "known_error": "In tests in HSE06 on a few centres, the largest coupling of the atom with the most spin changed by up to 7% in a cell twice as large (5 centres, in SiC, AlN, Si₃N₄ and HfO₂), by up to 3% with a higher cutoff and finer grids (9 centres), and by under 1% when relaxed further (10). In the first two of those tests, weaker couplings changed by up to 11% and 6%. All of those were at the Γ point. For five more centres in smaller cells of InGaZnO₄, In₂O₃ and ZnO, three of them at a mean-value point, the higher cutoff and finer grids changed none by over 4%. In narrower gaps the spin reaches further, and the errors are larger: for Se⁺ in Si, in PBEsol, 512 sites on a mesh changed the nearest Si's coupling by about 20%, and a weaker one by over a factor of two. Each PAW file was tested on a few small radicals or free ions, against all-electron X2C in PySCF in the same functional, with the coupling's operator by our own code. Each isotope below has VASP's error in a for the worst test with s-like spin, and for the worst with pure p or d spin, whose a comes from polarisation alone, where there was such a test. Those errors are percentages of the all-electron HSE06 value, and a positive one lies on the side away from zero. With p or d spin, much of r²SCAN's and PBEsol's difference from HSE06 in a is this error in the core's treatment, so b and the atoms' spins compare the functionals more fairly. The field gradients weren't tested in that way. Quadrupole couplings of B, Zn, Ga, Ge and In may be somewhat off. Searching 61 defects again, with three times the random moves, found a lower state at 7 of their 183 stable charges (4%).", "definitions": "Couplings are for H = S·A·I, with the state's whole spin S, and include the sign of the isotope's magnetic moment. The isotropic part a is the contact term. The axial part b is half of the dipolar principal value of largest size, so an axial tensor has a + 2b along its axis and a − b across it. At g = 2, 28.0 MHz splits a line by 1 mT. Vzz is the electric field gradient's principal value of largest size, and η is |Vxx − Vyy|/|Vzz|. In the methods other than HSE06, b and Vzz are from the principal values whose axes lie nearest to HSE06's. An atom's spin is the net spin, in electrons, of all the space that is nearer to it than to any other atom, so a vacancy's is shared among its neighbours. The parts by angular momentum are those within its PAW sphere, which misses much of a diffuse orbital and can take in some of a neighbour's. Places are in Å from the defect's middle. They and the axes are in the Cartesian frame of the primitive cell below. A small v is a vacancy.", "structure_in_HSE06": {"in_words": "A 4-fold site of C is empty.", "atoms_as_element_x_y_z_spin": ["C -0.95 0.95 0.95 0.59", "C 0.95 0.95 -0.95 0.59", "C -0.95 -0.95 -0.95 0.59", "C 0.95 -0.95 0.95 0.59"]}, "spin_on_all_atoms_by_element": {"HSE06": {"C": 3.0}, "DD-PBE0": {"C": 3.0}, "r²SCAN": {"C": 3.0}, "PBEsol": {"C": 3.0}}, "isotopes": {"¹³C": {"I": "1/2", "γ/2π_MHz/T": 10.708, "natural_abundance_percent": 1.07, "tests_on_radicals": {"with s-like spin": {"all_electron_a_in_HSE06_MHz": 288, "VASP's_error_percent": {"HSE06": 1, "r²SCAN": 9, "PBEsol": 5}}, "with pure p spin": {"all_electron_a_in_HSE06_MHz": 83.2, "VASP's_error_percent": {"HSE06": 5, "r²SCAN": 40, "PBEsol": 19}}, "VASP's_error_in_b_in_HSE06_percent": 3}}}, "about_the_shells": "No symmetry was imposed on the runs. The approximate point group has those of the crystal's operations that keep the nearby atoms within 0.07 Å (0.2 Å in a flexible network, if its bonds match), and the main spins and their couplings within 15%, in HSE06 or on a mesh if one was run. Spins and tensors are averaged over it, since the supercell and its k-point often have less symmetry than the defect. Where they split like nuclei by more than that, the group found is too low. A shell is the nuclei of one element that lie about as far from the defect's middle and whose principal values match within about 5% of the largest, by symmetry or by chance. Its values are their mean, and its place, neighbours and axis are those of one of them. Only the defect's own atoms, those with the most spin and the most strongly coupled are given, and none that lies nearly as close to the defect's image in the next cell. The values are for one frozen structure, whose spin can be gathered on fewer atoms than ESR finds. A real centre that hops or tunnels between like distortions shows their average, and one on another of the host's sites may differ.", "approximate_point_group": "Td", "shells": [{"nucleus": "¹³C", "count": 4, "role": "the one with the most spin in HSE06", "place_Å": "0.95 -0.95 0.95", "neighbours": "3 C at 1.50 Å", "spin_on_each_atom": {"HSE06": 0.59, "DD-PBE0": 0.581, "r²SCAN": 0.589, "PBEsol": 0.55}, "spin_in_its_sphere_in_HSE06": {"s": 0.049, "p": 0.344}, "isotropic_a_MHz": {"HSE06": 94.5, "DD-PBE0": 90.6, "r²SCAN": 106, "PBEsol": 79.5}, "core's_part_of_a_in_HSE06_MHz": -23.3, "axial_b_MHz": {"HSE06": 21.0, "DD-PBE0": 20.7, "r²SCAN": 21.7, "PBEsol": 19.3}, "principal_values_in_HSE06_MHz": [136, 73.6, 73.6], "axis_of_b_in_HSE06": "0.58 -0.58 0.58"}, {"nucleus": "¹³C", "count": 12, "place_Å": "-2.68 2.68 0.89", "from_the_nearest_atom_with_the_most_spin_Å": 2.44, "neighbours": "4 C at 1.54 to 1.55 Å", "spin_on_each_atom": {"HSE06": 0.032, "DD-PBE0": 0.032, "r²SCAN": 0.034, "PBEsol": 0.033}, "spin_in_its_sphere_in_HSE06": {"s": 0.005, "p": 0.02}, "isotropic_a_MHz": {"HSE06": 10.6, "DD-PBE0": 10.4, "r²SCAN": 11.7, "PBEsol": 10.2}, "core's_part_of_a_in_HSE06_MHz": -1.27, "axial_b_MHz": {"HSE06": 1.44, "DD-PBE0": 1.44, "r²SCAN": 1.5, "PBEsol": 1.43}, "principal_values_in_HSE06_MHz": [13.5, 9.18, 9.1], "axis_of_b_in_HSE06": "0.60 -0.60 -0.52"}, {"nucleus": "¹³C", "count": 12, "place_Å": "-0.01 -1.77 -1.77", "from_the_nearest_atom_with_the_most_spin_Å": 1.5, "neighbours": "4 C at 1.50 to 1.55 Å", "spin_on_each_atom": {"HSE06": 0.0, "DD-PBE0": 0.002, "r²SCAN": -0.003, "PBEsol": 0.008}, "spin_in_its_sphere_in_HSE06": {"s": -0.003, "p": -0.01}, "isotropic_a_MHz": {"HSE06": -5.9, "DD-PBE0": -5.4, "r²SCAN": -6.03, "PBEsol": -4.35}, "core's_part_of_a_in_HSE06_MHz": 0.62, "axial_b_MHz": {"HSE06": 0.75, "DD-PBE0": 0.77, "r²SCAN": 0.77, "PBEsol": 0.79}, "principal_values_in_HSE06_MHz": [-6.8, -6.5, -4.4], "axis_of_b_in_HSE06": "-0.32 0.67 0.67"}], "zero_field_splitting": {"about": "It's for H = D(Sz² − S(S+1)/3) + E(Sx² − Sy²), and has only the electrons' magnetic dipole interaction, in one spin-polarised determinant. That leaves out spin–orbit coupling, which matters beside heavier atoms, or where two spins share one atom or a diatomic. It isn't corrected for spin contamination, which can change it by tens of per cent. A D or an E under about 150 MHz can be wholly the supercell's, and where E is near D/3, D's sign means little. Unless symmetry makes it zero, a small E beside a large D is rough, and is given only as a bound. It missed its check against 8 measured centres in diamond, SiC and h-BN: HSE06's median error in D's size was 42%, with 6 too large, and PBEsol's was 23%.", "D_MHz": {"HSE06": 0, "DD-PBE0": 0, "r²SCAN": 0, "PBEsol": 0}, "size_of_E_MHz": {"HSE06": 0, "DD-PBE0": 0, "r²SCAN": 0, "PBEsol": 0}}, "agreement_between_methods": {"about": "Each is against HSE06. The overlap is 1 − Σ|s − s′|/Σ(|s| + |s′|) over all atoms, and is 1 where their spins are the same. The counts and the mean are over the shells above that have a principal value of 5 MHz or more in HSE06, and the mean is of the changes' sizes, in the principal value whose axis lies nearest to that of HSE06's largest.", "DD-PBE0": {"overlap_of_the_atoms'_spins": 0.99, "shells_with_the_same_sign_of_a": "3 of 3", "same_strongest_shell": true, "mean_change_in_the_largest_principal_value_percent": 4}, "r²SCAN": {"overlap_of_the_atoms'_spins": 0.98, "shells_with_the_same_sign_of_a": "3 of 3", "same_strongest_shell": true, "mean_change_in_the_largest_principal_value_percent": 7}, "PBEsol": {"overlap_of_the_atoms'_spins": 0.95, "shells_with_the_same_sign_of_a": "3 of 3", "same_strongest_shell": true, "mean_change_in_the_largest_principal_value_percent": 12}}, "host_crystal": {"space_group": "Fd-3m", "primitive_cell_Å": ["0.0000 1.7799 -1.7799", "-1.7799 -1.7799 0.0000", "0.0000 1.7799 1.7799"], "supercell_matrix": [[-3, 0, 3], [-3, 0, -3], [-3, -6, -3]], "nearest_image_Å": 10.7}, "run_times": ["a rough start in PBEsol or PBEsol+U, an HSE06 relaxation, and the couplings in HSE06 and then in the three other methods, in VASP (215 atoms): 1,372 s on 16 vCPUs (Intel Xeon)."]}